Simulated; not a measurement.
{"title": "A matched pair for the selective deposition of Mo: MoCl₅, with Hacac as the inhibitor, on oxidised Mo and on SiO₂", "precursor": "MoCl₅ [molybdenum pentachloride]", "inhibitor": "Hacac [acetylacetone (enol)]", "co-reactant": "H₂ [hydrogen]", "series": ["Selective deposition: MoCl₅ [molybdenum pentachloride], after Hacac [acetylacetone (enol)], on two surfaces. The first is each member in turn, and the second is amorphous SiO₂ with 4.1 OH per nm²", "Selective deposition: MoCl₅ [molybdenum pentachloride], after each inhibitor, on two surfaces. The first is amorphous MoO₃ with 4.1 OH per nm² (a model of molybdenum's native oxide), and the second is amorphous SiO₂ with 4.1 OH per nm²"], "method": "Plane-wave PAW DFT, on periodic slabs. Learned potentials quenched any glass and proposed the poses and paths, and r²SCAN+rVV10 refined the lowest, so it gives the structures, bond lengths and charges. The other functionals' energies are single points on those structures, with hybrids only where the slab has a gap. A lower pose or path may exist, and only a few sorts of first reaction were searched. On a layer those were up to three sorts at what is left of the surface, and one attack on the inhibitor.", "known_errors": "Such calculations failed our test of whether they predict a measured selectivity. A kinetic rule, which we fixed beforehand, turned their energies into a call of growth on one surface, on the other, or with no selectivity. It was right for 22 of 50 published cases (44%), where always saying “no selectivity” is right for 25. Of the 25 selective cases it got 6 and had 3 backwards, and it called 9 of the other 25 selective. Where all the functionals agreed it was right for 19 of 38. On 24 further cases it got 11, as does that same guess. This tests the slabs, the energies and that rule together, and says nothing of any one energy's accuracy. The simpler comparisons of rates that are given here weren't tested themselves, and neither they nor the methods' agreement should be read as a forecast of whether or where a film grows. Each surface is one small, ideal patch, which is taken to stay as it is. A rate is that of the most reactive site that was found, however scarce, so a face with few such sites can seem as reactive as one with many. Steps, grain boundaries, dirt, later reactions, the precursor's decomposition in the gas and the growth of nuclei are left out, so a ratio of first steps' rates isn't a film's selectivity. This method's transition states missed our check against measurements: r²SCAN+rVV10 put 18 of 19, mostly of small molecules on silicon and metals, lower against the gas than experiments do, and was off by 0.38 eV on average (76% of their mean size, or 3.7 decades in a rate at 250 °C), and rev-vdW-DF2 by 0.30 eV (59%). A second check judged r²SCAN+rVV10's mean errors by pass marks that we fixed beforehand. Its measurements are mostly of small molecules, and its desorptions mostly of weakly bound ones, near 200 K. The 55 free-energy barriers to desorption from metals were 22% off, mostly too high, which passes, but is no better than guessing one value for all (rev-vdW-DF2 was 30% off, mostly too low, and misses). Without Au and Ag r²SCAN+rVV10's error is 32%, which would miss. The 31 on bare oxides and graphite were 18% off, which passes (rev-vdW-DF2 was 29% off, and misses). The 20 prefactors of desorption were 1.5 decades off, mostly too high, which only just passes, but is no better than guessing one value for all. The 16 free-energy barriers to a first reaction on metals were 26% off, mostly too low, which misses (rev-vdW-DF2 was 26% off, mostly too low, and misses). The 14 free-energy barriers to a layer's decomposition on metals were 51% off, mostly too high, which misses, and is no better than guessing one value for all (rev-vdW-DF2 was 50% off, and misses). The worst was four times too high, in a perfect layer that left its fragments no free site, and 3 more layers gave no value. The 10 chances that a precursor reacts at a collision were 4.2 decades off, too high in 8, which misses, and is no better than guessing one value for all (rev-vdW-DF2 was 4.0 decades off, too high in 8, and misses). About half of those references are our estimates from the dose that saturates a face, whereas the calculation is for its best site. The 12 chances that H₂ or CH₄ reacts at a collision with a metal were 1.6 decades off, too high in 12, which passes (rev-vdW-DF2 was 1.0 decades off, too high in 10, and passes). The 43 full layers' densities were 27% off, which misses. On metals the outcome was right for 42 of 43 molecules that react on heating, and 18 of 27 that leave whole, which misses. Another 5 of its slowest cases hadn't ended. No rate was checked for a precursor of Mo, Ru or Hf, on a native oxide, or for any precursor on a layer. The SiO₂ slab isn't in its lowest form. The values here count from the slab as it was prepared, unless they say otherwise.", "definitions": "Energies are electronic ones, in eV, with no zero-point term. A binding energy, a top and a reaction energy count from the surface and the molecule apart, and are negative where they lie lower. A reaction's top is its highest saddle, or what stands in for one, and its products may lie higher still. Its barrier is that top above the whole molecule's bound state, as it's given. No barrier was searched between that state and the gas or a path's start, so the desorption barrier is taken as the binding's size. A reaction's values are those of the site where its path was followed, and its product may lie lower at another. A table of the fastest reaction's rates takes each method's own fastest at each temperature. But on a layer each reaction's way in from the gas was followed too, and gives the top where it's the harder step. A layer's loss counts from the intact layer, with any co-reactant apart. It's that of one of the better-held molecules, so a weaker one may go sooner, and the last ones later. A method that has no value for it is given r²SCAN+rVV10's in the fates. Those and the uptakes are a freshly dosed layer's, before any co-reactant. A star marks what is bound to the surface, and ·H a molecule or ligand that has taken up a hydrogen.", "rates": {"about": "Rates are by transition-state theory, from each named method's energies on r²SCAN+rVV10's structures, with a value for each temperature. The spread is the range of the methods' logarithms. rev-vdW-DF2 and optB88-vdW are close kin, so their agreement shows little. Gases are ideal, with their translation, rigid rotation, symmetry number and spin. Calculated vibrations are r²SCAN+rVV10's harmonic ones, of the whole molecule and of the surface's light atoms that it engages. A small imaginary one counts as real, and any under 50 cm⁻¹ is raised to that. Vibrations from the clean face are r²SCAN+rVV10's harmonic ones for the same sort of state without the inhibitor, so they leave out any entropy that crowding takes. Estimated vibrations come from a rule of ours, which turns a gas's rigid motions into soft vibrations and is fitted to calculated ones, so their prefactors are only typical ones. On 919 calculated states, most of them outside that fit, it misses the free energy's thermal part by 12% on average (about 13-fold in a rate at 280 °C), and by far more with bulky ligands, so it's shifted to match a like calculated state where there is one. Every site is taken to cover 0.2 nm², to match the calculated one, to ignore its neighbours and to trap each molecule that strikes it while it's empty. Desorption follows from that by detailed balance. “At once” marks a constant over kT/h, about 10¹³ s⁻¹, where this theory fails and no spread is given. A reaction's rate is how fast an unreacted site is converted for good, if that were its only reaction. A product can fall back until its by-product leaves, or until a further step uses it up, which is assumed to take a second. Only the time that a site spends unreacted is counted, so a rate can exceed that step's. A layer's group that leaves as a molecule counts as lost only once it's in the gas. The rate includes the wait for a molecule, so it can't exceed the collisions, and methods that all reach that limit may still differ on the barrier. Tunnelling, other conformers and a weakly bound molecule's free gliding are left out, so the spread isn't the whole error. These are single steps on an ideal face, and not rates of growth.", "celsius": [250, 400, 550], "pressures_Pa": {"precursor": 10, "inhibitor": 100, "co-reactant": 100}}, "surfaces": {"oxidised Mo": {"is": "amorphous MoO₃ with 4.1 OH per nm² (a model of molybdenum's native oxide)", "note": "This is one patch of 1.5 nm² of one glass, whose sites differ from each other and from other patches'. It has a hollow about 5 Å deep. All of its Mo is Mo(VI), where a real native oxide has lower oxides and the metal beneath it, which can take or give electrons.", "slab's_band_edges_from_the_vacuum_eV": {"r²SCAN+rVV10": {"highest_filled": -8.36, "lowest_empty": -6.07}, "HSE06-D3(BJ)": {"highest_filled": -9.15, "lowest_empty": -5.84}}}, "SiO₂": {"is": "amorphous SiO₂ with 4.1 OH per nm²", "note": "This is one patch of 1.5 nm² of one glass, whose sites differ from each other and from other patches'. It has strained small rings, and hollows about 5 Å deep.", "slab's_band_edges_from_the_vacuum_eV": {"r²SCAN+rVV10": {"highest_filled": -8.15, "lowest_empty": -1.93}, "HSE06-D3(BJ)": {"highest_filled": -9.09, "lowest_empty": -1.75}}}}, "precursor_on_the_clean_surfaces": {"oxidised Mo": {"cell": "1.46 nm², 105 atoms before the gas, 1×1 k-points and 540 eV", "doubts": ["Some of these results are doubtful; see the notes after them."], "whole_molecule": {"held_by": "1 bond between its Mo and the face's O and 2 hydrogen bonds between its Cl and the face's H", "shortest_distances_Å": {"its Mo to the face's O": 2.08, "its Cl to the face's H": 2.13}, "its_most_stretched_bond": "Mo–Cl, by 7%", "bader_charge_of_the_bound_molecule_e": 0.04, "binding_energy_eV": {"r²SCAN+rVV10": -1.14, "rev-vdW-DF2": -1.0, "optB88-vdW": -1.2, "HSE06-D3(BJ)": -0.95, "spread": "0.25 eV (22%)"}, "vibrations": "calculated", "desorption": {"log10_prefactor_per_second_at_400_C": 17.2}}, "fastest_reaction_by_r²SCAN+rVV10_at_400_C": {"equation": "O–H* + MoCl₅ → O–MoCl₄* + HCl, with that O pulled off the face", "doubts": ["Some of these results are doubtful; see the notes after them."], "sort": "exchange of its Cl with the face's O–H", "lengths_at_its_top_Å": {"O–H, parting": 2.06, "H–Cl, forming": 1.31, "Mo–O, forming": 1.81}, "vibrations": "calculated and estimated", "log10_prefactor_per_second_at_400_C": 13.0, "notes_on_the_results": {"doubts": ["A constrained structure stands in for its transition state, so its rate is rough."]}}, "other_reactions": [{"equation": "MoCl₅ → MoCl₄* + Cl*", "doubts": ["Some of these results are doubtful; see the notes after them."], "notes_on_the_results": {"doubts": ["Its top is a constrained structure, and no saddle.", "At 400 °C its product mostly falls back.", "Its reaction energy is that of a lower form of the product, to which no way was calculated."]}}], "notes_on_the_results": {"doubts": ["D3's coefficients for Mo switch near these structures, by a step of about 0.18 eV for each such atom, so HSE06-D3(BJ)'s values are less sure."]}}, "SiO₂": {"whole_molecule": {"held_by": "1 bond between its Mo and the face's O and 1 hydrogen bond between its Cl and the face's H", "shortest_distances_Å": {"its Mo to the face's O": 2.28, "its Cl to the face's H": 2.11}, "bader_charge_of_the_bound_molecule_e": -0.04, "binding_energy_eV": {"r²SCAN+rVV10": -1.08, "rev-vdW-DF2": -0.9, "optB88-vdW": -1.18, "HSE06-D3(BJ)": -1.15, "spread": "0.28 eV (26%)"}, "vibrations": "calculated", "desorption": {"log10_prefactor_per_second_at_400_C": 17.6}}, "fastest_reaction_by_r²SCAN+rVV10_at_400_C": {"equation": "O–H* + MoCl₅ → O–MoCl₄* + HCl", "doubts": ["Some of these results are doubtful; see the notes after them."], "sort": "exchange of its Cl with the face's O–H", "lengths_at_its_top_Å": {"O–H, parting": 1.83, "H–Cl, forming": 1.31, "Mo–O, forming": 1.96}, "reaction_energy_with_the_by_product_in_the_gas_eV": {"r²SCAN+rVV10": -0.2, "rev-vdW-DF2": -0.15, "optB88-vdW": -0.4, "HSE06-D3(BJ)": -0.35, "spread": "0.25 eV (125%)"}, "the_same_with_the_product_settled_to_a_lower_form_which_the_rates_do_not_use_eV": {"r²SCAN+rVV10": -0.67, "rev-vdW-DF2": -0.5, "optB88-vdW": -0.65, "HSE06-D3(BJ)": -0.72, "spread": "0.22 eV (33%)"}, "desorption_barrier_of_the_by_product_eV": {"r²SCAN+rVV10": 0.34, "rev-vdW-DF2": 0.31, "optB88-vdW": 0.4, "HSE06-D3(BJ)": 0.37, "spread": "0.09 eV (26%)"}, "vibrations": "calculated", "log10_prefactor_per_second_at_400_C": 13.3, "notes_on_the_results": {"doubts": ["Another proposed path, which might be lower, came to nothing in DFT."]}}, "other_reactions": [{"equation": "MoCl₅ → MoCl₄* + Cl*", "no_result": "DFT followed it, but its top, its product or its rate was unsound, so its values are left out. As calculated it wasn't clearly faster than those that are given, though it might be."}]}}, "inhibitor_on_the_clean_surfaces": {"oxidised Mo": {"cell": "1.46 nm², 105 atoms before the gas, 1×1 k-points and 540 eV", "doubts": ["Some of these results are doubtful; see the notes after them."], "whole_molecule": {"held_by": "1 bond between its O and the face's Mo and 1 hydrogen bond between its H and the face's O", "shortest_distances_Å": {"its O to the face's Mo": 2.24, "its H to the face's O": 2.02}, "its_most_stretched_bond": "C–O, by 4%", "bader_charge_of_the_bound_molecule_e": 0.17, "binding_energy_eV": {"r²SCAN+rVV10": -1.12, "rev-vdW-DF2": -0.87, "optB88-vdW": -1.15, "HSE06-D3(BJ)": -0.68, "ωB97M-V": -1.01, "spread": "0.47 eV (42%)"}, "vibrations": "calculated", "desorption": {"log10_prefactor_per_second_at_400_C": 18.2}}, "fastest_reaction_by_r²SCAN+rVV10_at_400_C": {"equation": "OH* + Hacac → acac* + H₂O", "doubts": ["Its rate, and any one energy for its whole equation, let the by-product leave as the product takes its settled form, which has more bonds to the face. No barrier to that was searched for, so the rate is an upper limit."], "sort": "condensation of its O–H with the face's O–H group", "lengths_at_its_top_Å": {"O–H, parting": 1.19, "H–O, forming": 1.21, "Mo–O, forming": 1.93}, "vibrations": "calculated", "log10_prefactor_per_second_at_400_C": 12.9}, "other_reactions": [{"equation": "Hacac → acac* + H*, by O–H scission", "doubts": ["Some of these results are doubtful; see the notes after them."], "notes_on_the_results": {"doubts": ["At 400 °C its product mostly falls back.", "Its product is only a shoulder just past the saddle, and no settled form of it was found."]}}], "notes_on_the_results": {"doubts": ["D3's coefficients for Mo switch near these structures, by a step of about 0.17 eV for each such atom, so HSE06-D3(BJ)'s values are less sure.", "The relaxation of the bound molecule ran out of steps, with a largest force of 0.09 eV/Å."]}}, "SiO₂": {"whole_molecule": {"held_by": "1 hydrogen bond between its O and the face's H", "shortest_distances_Å": {"its O to the face's H": 1.67}, "bader_charge_of_the_bound_molecule_e": 0.05, "binding_energy_eV": {"r²SCAN+rVV10": -1.15, "rev-vdW-DF2": -1.07, "optB88-vdW": -1.32, "HSE06-D3(BJ)": -1.18, "ωB97M-V": -1.15, "spread": "0.25 eV (22%)"}, "vibrations": "calculated", "desorption": {"log10_prefactor_per_second_at_400_C": 17.9}}, "fastest_reaction_by_r²SCAN+rVV10_at_400_C": {"equation": "OH* + Hacac → acac* + H₂O", "doubts": ["Some of these results are doubtful; see the notes after them."], "sort": "condensation of its O–H with the face's O–H group", "lengths_at_its_top_Å": {"O–H, parting": 1.37, "Si–O, parting": 1.82, "H–O, forming": 1.07, "Si–O, forming": 1.77}, "desorption_barrier_of_the_by_product_eV": {"r²SCAN+rVV10": 0.53, "rev-vdW-DF2": 0.36, "optB88-vdW": 0.45, "HSE06-D3(BJ)": 0.33, "ωB97M-V": 0.49, "spread": "0.20 eV (38%)"}, "vibrations": "calculated", "log10_prefactor_per_second_at_400_C": 11.8, "notes_on_the_results": {"doubts": ["A stretch of its way has no located saddle, and a higher one may lie there."]}}, "other_reactions": [{"equation": "Hacac → acac* + H*, by O–H scission, opening one of the face's Si–O bonds", "notes_on_the_results": {"doubts": ["At 400 °C its product mostly falls back."]}}]}}, "inhibitor_layers": {"SiO₂": {"doubts": ["Some of these results are doubtful; see the notes after them."], "molecules_in_the_cell": 1, "molecules_per_nm2": 0.7, "height_Å": 4.3, "bonds_to_the_face": {"O–Si": {"for_each_molecule": 2.0, "mean_Å": 1.82}}, "hydrogen_bonds": {"the face's O–H to its O": {"for_each_molecule": 1.0, "mean_Å": 1.97}}, "share_of_the_face_hidden_from_above": 0.24, "widest_opening_from_above_Å": 8.0, "face's_protons_left_in_the_cell": {"O–H": 7}, "energy_of_adding_the_first_eV": {"r²SCAN+rVV10": -1.19, "rev-vdW-DF2": -1.0, "optB88-vdW": -1.19, "HSE06-D3(BJ)": -1.16, "ωB97M-V": -1.25, "spread": "0.25 eV (21%)"}, "notes_on_the_results": {"doubts": ["By r²SCAN+rVV10 this form wouldn't be taken up in 100 s at 100 Pa and then stay for a second, between 100 and 300 °C, so the layer may not form.", "The layer that we call full hides 24% of the face, not counting the face's own groups, and has an opening 8.0 Å wide. One more molecule can be added, and only our criterion on its energy stops the layer there."]}}}, "precursor_on_a_full_layer": {"SiO₂": "It wasn't calculated, since this layer isn't shown to stay at any of these temperatures, by any of the methods."}, "precursor_on_a_layer_with_one_molecule_missing": {"SiO₂": "It wasn't calculated, since this layer isn't shown to stay at any of these temperatures, by any of the methods."}, "comparison": {"about": "These are calculated steps on ideal slabs, and no forecast of whether or where a film grows, even where the methods agree. A rule that we built on such steps called 22 of 50 published cases of selective deposition rightly (44%), where always saying “no selectivity” gets 25. What follows comes from the same states as the rates above. The precursor's uptake is how often an empty site gains it for at least a second. Where the bound molecule stays that long, every collision is assumed to count, less any that a calculated saddle before that state turns back. Otherwise it's the collisions times the chance of its likeliest reaction that leaves its central atom there. It has a range where a product can fall back or carry that atom off, or where the whole molecule, if it ignored its neighbours, would fill most sites but leaves within a second, as the further step that uses that state up takes a second or no time. Where r²SCAN+rVV10 has a by-product leave within that second, its calculated exit is the further step, and gives no range. By our own criterion the inhibitor stays where a lone molecule takes the layer's form within 100 s at 100 Pa, and then can't return to the gas within a second. A form that loses an H to a metal, or an acidic one to a bare metallic nitride's N or a metal's adsorbed O (whose hop to the metal is assumed), stays instead unless it's over 0.2 eV uphill in free energy, with that H adsorbed or gone as H₂ at 0.1 Pa, and always where we lack the H's energy. The layer is then taken to be complete, unless heat removes one of its molecules, or takes one over the top of a scission on a metal (other than a β hydrogen's), within a second, which may only thin it, and the precursor then has no rate. Nor has it where a form that wouldn't last crosses such a top, or loses one of two fragments other than H, sooner than it returns to the gas. Otherwise, where no form stays the surface is taken to be clean, though a few molecules may still break there, and where only another form does, whose layer wasn't calculated, the precursor has no rate. A layer is full by our own cut-off on what a further molecule gains, and a missing molecule's site is as it was before the inhibitor came. Further bonds, cross-links and reactions of a molecule's leftover ligands are left out, and only a few sorts of loss were searched. A form that has given off a by-product is assumed not to return, though on a hydroxylated oxide it might, by taking a neighbouring OH's proton.", "the_inhibitor's_fate": {"oxidised Mo": {"note": "These leave out its decomposition, which has no calculated rate.", "r²SCAN+rVV10": ["stays but may not fill its layer", "stays but may not fill its layer", "stays"], "rev-vdW-DF2": ["stays but may not fill its layer", "stays but may not fill its layer", "stays but may not fill its layer"], "optB88-vdW": ["stays", "stays", "stays"], "HSE06-D3(BJ)": ["stays but may not fill its layer", "stays but may not fill its layer", "stays but may not fill its layer"]}, "SiO₂": {"r²SCAN+rVV10": ["doesn't stay", "doesn't stay", "doesn't stay"], "rev-vdW-DF2": ["doesn't stay", "doesn't stay", "doesn't stay"], "optB88-vdW": ["doesn't stay", "doesn't stay", "doesn't stay"], "HSE06-D3(BJ)": ["doesn't stay", "doesn't stay", "doesn't stay"], "ωB97M-V": ["reacts too slowly to stay", "doesn't stay", "doesn't stay"]}}, "log10_of_the_precursor's_uptake_on_oxidised Mo_over_that_on_SiO₂": {"without the inhibitor": {"r²SCAN+rVV10": ["-1.7 to 1.0", "-1.3 to 1.5", "-1.0 to 1.5"], "rev-vdW-DF2": ["-1.5 to 1.9", "-1.1 to 2.2", "-0.9 to 2.0"], "optB88-vdW": ["-1.3 to 0.0", "-1.6 to 0.4", "-1.4 to 0.7"], "HSE06-D3(BJ)": ["-4.1 to -1.7", "-3.3 to -1.5", "-2.7 to -1.2"], "spread": [3.6, 3.7, 3.2]}}, "at_400_C": {"the inhibitor": "By r²SCAN+rVV10, on oxidised Mo the inhibitor stays but may not fill its layer, and on SiO₂ it doesn't stay. On oxidised Mo the inhibitor has turned some of the face's metal into whole molecules that might leave, so it may etch the face rather than stay. On oxidised Mo the full layer's free energy is about 0.3 eV a cell above that of 4 of its 6 molecules, with its by-product at 0.1 Pa, so it may not fill. On oxidised Mo no rate is given for the layer's loss by heat. On SiO₂ the inhibitor would react in about 10^3.0 s, so a longer dose or a slightly lower barrier would leave some of it.", "without the inhibitor": "By r²SCAN+rVV10, on oxidised Mo the precursor is taken up by reacting (O–H* + MoCl₅ → O–MoCl₄* + HCl, with that O pulled off the face), at very roughly 10^1 s⁻¹, or at very roughly 10^4 s⁻¹ if the product of another path (MoCl₅ → MoCl₄* + Cl*), which can fall back, is used up at once. On oxidised Mo the top is no saddle, so the rate is rough. On SiO₂ the precursor is taken up by reacting (O–H* + MoCl₅ → O–MoCl₄* + HCl), at about 10^2 s⁻¹. On SiO₂ that reaction may have an easier way than the one that is given, so the rate may be too low. Its calculated uptake is left undecided between the two by r²SCAN+rVV10, rev-vdW-DF2 and optB88-vdW, but at least tenfold faster on SiO₂ by HSE06-D3(BJ). It's over 1 s⁻¹ on both by r²SCAN+rVV10, rev-vdW-DF2 and optB88-vdW."}}, "run_times": {"about": "Measured hours of all the calculations that this pair draws on, most of which other records share. A card is a GPU.", "programs": ["dft", "dft", "PET-MAD-S 1.6.0", "simple-dftd3 1.7"], "r²SCAN+rVV10": {"core_hours": 1529.22}, "rev-vdW-DF2": {"core_hours": 35.0}, "optB88-vdW": {"core_hours": 46.67}, "HSE06-D3(BJ)": {"core_hours": 161.89, "card_hours": 0.25}, "ωB97M-V": {"core_hours": 88.37, "card_hours": 0.34}, "searches, and other runs": {"core_hours": 526.46, "card_hours": 0.37}}}